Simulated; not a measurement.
{"material": "amorphous Cu₃₄Zr₂₃P₂₂Fe₂₁", "nominal_atomic_percent": {"Cu": 34.0, "Fe": 21.0, "P": 22.0, "Zr": 23.0}, "how_its_cells_were_made": "The learned potential PET-OMat-S 1.0 cooled 6 melts of about 100 atoms (starting temperature 1900 to 2100 K) at 20 to 23 K/ps, with its pressure corrected to DFT's, to 45% of their starting temperature, and then to 300 K in a few ps. VASP, in r²SCAN at one k-point, with collinear spin from a ferromagnetic start, then relaxed each glass's atoms and volume at 0 K. So fast a quench leaves more disorder than a real glass has, and the composition may really crystallise or unmix.", "cell": "Number 1 of 6. One cell's values scatter about the glass's.", "atoms_in_the_cell": {"Cu": 34, "Fe": 21, "P": 22, "Zr": 23}, "structure": {"method": "A learned potential's quench, relaxed in r²SCAN by VASP.", "cubic_cell_side_angstrom": 11.309, "positions_angstrom": {"Cu": [[7.22, 3.24, 8.32], [7.21, 10.93, 11.11], [6.96, 2.64, 10.9], [10.55, 10.78, 10.1], [3.67, 4.63, 1.95], [4.3, 4.22, 5.31], [1.96, 9.78, 9.73], [2.03, 7.54, 8.11], [4.96, 10.2, 1.46], [5.56, 1.12, 0.64], [6.99, 8.8, 1.36], [1.5, 7.97, 2.49], [0.15, 8.5, 6.64], [10.49, 1.57, 8.72], [0.53, 10.87, 7.88], [1.02, 10.76, 0.51], [9.34, 7.96, 1.81], [0.29, 8.41, 0.19], [5.32, 1.01, 9.55], [7.97, 1.07, 9.26], [0.93, 6.59, 9.96], [1.35, 5.46, 2.69], [11.03, 9.62, 2.22], [1.99, 3.92, 6.31], [2.81, 9.02, 0.58], [2.74, 0.68, 9.04], [9.6, 3.82, 8.0], [0.84, 1.54, 10.56], [5.82, 4.58, 0.65], [11.3, 8.67, 9.08], [3.4, 0.08, 11.3], [2.35, 6.68, 0.78], [6.11, 9.87, 3.6], [4.03, 8.96, 4.39]], "Fe": [[4.01, 1.86, 2.3], [7.98, 1.27, 1.81], [3.49, 5.75, 7.25], [2.01, 4.63, 8.72], [6.58, 7.65, 8.52], [0.05, 3.9, 9.9], [9.37, 1.52, 11.16], [8.29, 5.89, 7.94], [2.17, 1.19, 6.59], [8.37, 3.82, 1.43], [6.53, 0.89, 7.21], [1.26, 3.46, 1.2], [5.83, 5.14, 7.48], [10.58, 4.08, 3.04], [8.99, 7.77, 6.02], [8.95, 3.97, 10.4], [9.83, 6.02, 9.69], [7.92, 6.17, 0.73], [7.1, 5.49, 9.89], [4.96, 6.98, 5.72], [8.61, 10.12, 2.81]], "P": [[1.93, 4.87, 10.99], [5.46, 3.97, 9.63], [4.26, 7.87, 7.82], [6.17, 3.01, 5.88], [8.93, 2.7, 3.53], [9.56, 7.76, 8.1], [6.21, 7.35, 10.96], [9.36, 10.75, 0.79], [2.01, 1.4, 1.38], [1.46, 8.7, 4.64], [1.33, 2.54, 8.25], [8.23, 9.58, 5.01], [10.48, 3.2, 0.74], [1.23, 0.82, 4.63], [7.04, 10.19, 8.87], [0.34, 4.74, 4.91], [8.92, 5.68, 2.76], [4.33, 0.29, 7.45], [8.72, 1.77, 7.19], [5.97, 0.72, 2.83], [4.99, 5.71, 3.7], [7.07, 6.68, 6.25]], "Zr": [[6.17, 3.39, 3.13], [2.47, 10.64, 2.92], [10.82, 1.17, 2.42], [2.6, 6.4, 4.75], [8.55, 4.56, 5.41], [9.15, 10.37, 7.46], [5.97, 9.55, 6.47], [0.02, 5.8, 7.3], [3.53, 2.85, 10.97], [10.78, 5.81, 0.83], [4.49, 1.02, 4.95], [4.1, 2.94, 7.7], [10.65, 7.07, 4.13], [7.24, 7.33, 3.79], [4.07, 6.16, 9.96], [10.78, 2.33, 5.75], [4.64, 7.49, 1.91], [4.84, 9.42, 9.95], [2.72, 9.76, 6.71], [8.62, 8.49, 10.44], [10.74, 10.34, 4.79], [2.1, 3.01, 3.71], [7.79, 0.85, 4.82]]}}, "density": {"method": "The volume that VASP's r²SCAN gave after the learned potential's quench.", "known_error": "Against 31 measured amorphous metals it was 3% high on average, and its root-mean-square error in a change was 9%.", "g_per_cm3": 7.02}}